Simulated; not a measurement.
{"series": "The structure and bands of amorphous In–Ga–Zn oxides with In:Ga = 1:2", "what_changes": "Zn's share of the cations, and the rate of cooling where the members' names differ in it", "about": "These values are gathered from the members' own records, and the series may have further members that aren't given here. A pair of members is compared in the methods that have both. The methods disagree on it if two put it in opposite orders, each by more than any stated margin, and it's otherwise too close to tell if one is within that margin. Signs are counted likewise. A percentage is null where the mean size is within the margin. Agreement between methods doesn't show that they're right.", "quantities": [{"quantity": "gap, in eV", "methods_and_checks": ["Plane-wave PAW calculations in the DFT code, on periodic amorphous cells of about 72 metal atoms, which a learned potential quenched and r²SCAN relaxed. The other methods are single points there, and the nuclei are at rest. DD-PBE0 has 1/ε∞ of exact exchange, and HISS is a double range-separated hybrid. DD-RSH-CAM has Thomas and Fermi's range here, counting the d shells, which isn't fitted to ε(q) as the published method's is. Each value is from six to eight cells, which the methods share, so they can agree on a difference that is only the cells' scatter. Cells that began to crystallise were dropped, and r²SCAN aged the rest by keeping the lower forms that passing defects set off. Real films are sputtered or grown, and not quenched. The gap is from the highest filled level to the lowest empty one. The former is a localised tail state, so it isn't a Tauc gap. Before any ageing, eight cells of InGaZnO₄ that were three times as large had mean gaps at Γ 11 ± 4% narrower in r²SCAN and 7 ± 2% in HSE06 than eight of this size (with standard errors). So the gap isn't converged in size, probably since a larger cell holds a deeper tail state. Against measured films, r²SCAN's densities of InGaZnO₄, In₂O₃ and Ga₂O₃ were 2.3% off and the peaks of six bond lengths 0.9% (root mean squares), within our bars of 5 and 2%. Ten measured gaps, of eight compositions from In:Ga:Zn 1:0:1 to Ga₂O₃, were compared with the nearest of ours. On average HSE06's were 21% too narrow, which misses our bar of 15%, r²SCAN's 56%, TASK's 25% and those of G₀W₀ on r²SCAN 6%, while HISS's were 8% too wide, DD-PBE0's 9% and DD-RSH-CAM's 34%. A measured gap is an extrapolated onset, which leaves out the tail states that set these. HSE06's changes with composition were off by 18% of the measured changes (0.14 eV), within our bar of 50%. With no bar set, for InGaZnO₄ and Ga₂O₃ the root of DD-PBE0's ε∞ was 3 to 5% under the refractive index at 620 to 980 nm, and that ε∞ with the ions' part was 1 and 10% over the static permittivity. The masses and edges weren't checked."], "members": [{"member": "In:Ga:Zn = 1:2:0, cooled at 10 K/ps", "note": "r²SCAN's standard error over 8 cells is 0.04. The two DD hybrids take 1/ε∞ = 0.284.", "r²SCAN": 1.85, "TASK": 2.91, "HSE06": 2.92, "HISS": 3.9, "DD-PBE0": 3.95, "DD-RSH-CAM": 4.66, "G₀W₀ on r²SCAN": 3.4}, {"member": "In:Ga:Zn = 1:2:1, cooled at 10 K/ps", "note": "r²SCAN's standard error over 8 cells is 0.04. The two DD hybrids take 1/ε∞ = 0.287.", "r²SCAN": 1.59, "TASK": 2.61, "HSE06": 2.73, "HISS": 3.67, "DD-PBE0": 3.8, "DD-RSH-CAM": 4.59, "G₀W₀ on r²SCAN": 3.27}], "agreement": {"margin": 0.1, "all methods": {"on_each_member's_sign": {"agree": 2, "disagree": 0}, "on_each_pair's_order": {"agree": 0, "disagree": 0, "too_close_to_tell": 1}}, "TASK against r²SCAN": {"on_each_member's_sign": {"agree": 2, "disagree": 0}, "on_each_pair's_order": {"agree": 1, "disagree": 0}, "mean_difference": 1.04, "mean_absolute_difference_as_percent_of_the_mean_size": 60.5, "mean_absolute_difference_in_changes_between_members_as_percent_of_their_mean_size": 15.4}, "HSE06 against r²SCAN": {"on_each_member's_sign": {"agree": 2, "disagree": 0}, "on_each_pair's_order": {"agree": 1, "disagree": 0}, "mean_difference": 1.1, "mean_absolute_difference_as_percent_of_the_mean_size": 64.2, "mean_absolute_difference_in_changes_between_members_as_percent_of_their_mean_size": 26.9}, "HISS against r²SCAN": {"on_each_member's_sign": {"agree": 2, "disagree": 0}, "on_each_pair's_order": {"agree": 1, "disagree": 0}, "mean_difference": 2.06, "mean_absolute_difference_as_percent_of_the_mean_size": 120.1, "mean_absolute_difference_in_changes_between_members_as_percent_of_their_mean_size": 11.5}, "DD-PBE0 against r²SCAN": {"on_each_member's_sign": {"agree": 2, "disagree": 0}, "on_each_pair's_order": {"agree": 1, "disagree": 0}, "mean_difference": 2.16, "mean_absolute_difference_as_percent_of_the_mean_size": 125.3, "mean_absolute_difference_in_changes_between_members_as_percent_of_their_mean_size": 42.3}, "DD-RSH-CAM against r²SCAN": {"on_each_member's_sign": {"agree": 2, "disagree": 0}, "on_each_pair's_order": {"agree": 0, "disagree": 0, "too_close_to_tell": 1}, "mean_difference": 2.91, "mean_absolute_difference_as_percent_of_the_mean_size": 168.9, "mean_absolute_difference_in_changes_between_members_as_percent_of_their_mean_size": 73.1}, "G₀W₀ on r²SCAN against r²SCAN": {"on_each_member's_sign": {"agree": 2, "disagree": 0}, "on_each_pair's_order": {"agree": 1, "disagree": 0}, "mean_difference": 1.61, "mean_absolute_difference_as_percent_of_the_mean_size": 93.9, "mean_absolute_difference_in_changes_between_members_as_percent_of_their_mean_size": 50.0}}}, {"quantity": "valence edge against a reference at the O atoms, in eV", "methods_and_checks": ["Plane-wave PAW calculations in the DFT code, on periodic amorphous cells of about 72 metal atoms, which a learned potential quenched and r²SCAN relaxed. The other methods are single points there, and the nuclei are at rest. DD-PBE0 has 1/ε∞ of exact exchange, and HISS is a double range-separated hybrid. DD-RSH-CAM has Thomas and Fermi's range here, counting the d shells, which isn't fitted to ε(q) as the published method's is. Each value is from six to eight cells, which the methods share, so they can agree on a difference that is only the cells' scatter. Cells that began to crystallise were dropped, and r²SCAN aged the rest by keeping the lower forms that passing defects set off. Real films are sputtered or grown, and not quenched. An edge's zero is the electrostatic potential within 0.5 Å of the O nuclei, less the free atom's, as a mean. It depends on the PAW datasets, so only changes between films in one method mean anything. Those aren't band offsets, since the zero moves with O's neighbours, as a core level does. Before any ageing, eight cells of InGaZnO₄ that were three times as large had mean gaps at Γ 11 ± 4% narrower in r²SCAN and 7 ± 2% in HSE06 than eight of this size (with standard errors). So the gap isn't converged in size, probably since a larger cell holds a deeper tail state."], "members": [{"member": "In:Ga:Zn = 1:2:0, cooled at 10 K/ps", "note": "r²SCAN's standard error over 8 cells is 0.03. The two DD hybrids take 1/ε∞ = 0.284.", "r²SCAN": -10.34, "TASK": -10.89, "HSE06": -11.11, "HISS": -12.15, "DD-PBE0": -11.76, "DD-RSH-CAM": -12.48}, {"member": "In:Ga:Zn = 1:2:1, cooled at 10 K/ps", "note": "r²SCAN's standard error over 8 cells is 0.03. The two DD hybrids take 1/ε∞ = 0.287.", "r²SCAN": -10.13, "TASK": -10.62, "HSE06": -10.96, "HISS": -11.99, "DD-PBE0": -11.65, "DD-RSH-CAM": -12.46}], "agreement": {"margin": 0.09, "all methods": {"on_each_member's_sign": {"agree": 2, "disagree": 0}, "on_each_pair's_order": {"agree": 0, "disagree": 0, "too_close_to_tell": 1}}, "TASK against r²SCAN": {"on_each_member's_sign": {"agree": 2, "disagree": 0}, "on_each_pair's_order": {"agree": 1, "disagree": 0}, "mean_difference": -0.52, "mean_absolute_difference_as_percent_of_the_mean_size": 5.1, "mean_absolute_difference_in_changes_between_members_as_percent_of_their_mean_size": 28.6}, "HSE06 against r²SCAN": {"on_each_member's_sign": {"agree": 2, "disagree": 0}, "on_each_pair's_order": {"agree": 1, "disagree": 0}, "mean_difference": -0.8, "mean_absolute_difference_as_percent_of_the_mean_size": 7.8, "mean_absolute_difference_in_changes_between_members_as_percent_of_their_mean_size": 28.6}, "HISS against r²SCAN": {"on_each_member's_sign": {"agree": 2, "disagree": 0}, "on_each_pair's_order": {"agree": 1, "disagree": 0}, "mean_difference": -1.83, "mean_absolute_difference_as_percent_of_the_mean_size": 17.9, "mean_absolute_difference_in_changes_between_members_as_percent_of_their_mean_size": 23.8}, "DD-PBE0 against r²SCAN": {"on_each_member's_sign": {"agree": 2, "disagree": 0}, "on_each_pair's_order": {"agree": 1, "disagree": 0}, "mean_difference": -1.47, "mean_absolute_difference_as_percent_of_the_mean_size": 14.4, "mean_absolute_difference_in_changes_between_members_as_percent_of_their_mean_size": 47.6}, "DD-RSH-CAM against r²SCAN": {"on_each_member's_sign": {"agree": 2, "disagree": 0}, "on_each_pair's_order": {"agree": 0, "disagree": 0, "too_close_to_tell": 1}, "mean_difference": -2.24, "mean_absolute_difference_as_percent_of_the_mean_size": 21.8, "mean_absolute_difference_in_changes_between_members_as_percent_of_their_mean_size": 90.5}}}, {"quantity": "conduction edge against a reference at the O atoms, in eV", "methods_and_checks": ["Plane-wave PAW calculations in the DFT code, on periodic amorphous cells of about 72 metal atoms, which a learned potential quenched and r²SCAN relaxed. The other methods are single points there, and the nuclei are at rest. DD-PBE0 has 1/ε∞ of exact exchange, and HISS is a double range-separated hybrid. DD-RSH-CAM has Thomas and Fermi's range here, counting the d shells, which isn't fitted to ε(q) as the published method's is. Each value is from six to eight cells, which the methods share, so they can agree on a difference that is only the cells' scatter. Cells that began to crystallise were dropped, and r²SCAN aged the rest by keeping the lower forms that passing defects set off. Real films are sputtered or grown, and not quenched. An edge's zero is the electrostatic potential within 0.5 Å of the O nuclei, less the free atom's, as a mean. It depends on the PAW datasets, so only changes between films in one method mean anything. Those aren't band offsets, since the zero moves with O's neighbours, as a core level does."], "members": [{"member": "In:Ga:Zn = 1:2:0, cooled at 10 K/ps", "note": "r²SCAN's standard error over 8 cells is 0.008. The two DD hybrids take 1/ε∞ = 0.284.", "r²SCAN": -8.5, "TASK": -7.98, "HSE06": -8.19, "HISS": -8.25, "DD-PBE0": -7.81, "DD-RSH-CAM": -7.82}, {"member": "In:Ga:Zn = 1:2:1, cooled at 10 K/ps", "note": "r²SCAN's standard error over 8 cells is 0.01. The two DD hybrids take 1/ε∞ = 0.287.", "r²SCAN": -8.54, "TASK": -8.02, "HSE06": -8.23, "HISS": -8.31, "DD-PBE0": -7.85, "DD-RSH-CAM": -7.86}], "agreement": {"margin": 0.03, "all methods": {"on_each_member's_sign": {"agree": 2, "disagree": 0}, "on_each_pair's_order": {"agree": 1, "disagree": 0}}, "TASK against r²SCAN": {"on_each_member's_sign": {"agree": 2, "disagree": 0}, "on_each_pair's_order": {"agree": 1, "disagree": 0}, "mean_difference": 0.52, "mean_absolute_difference_as_percent_of_the_mean_size": 6.1, "mean_absolute_difference_in_changes_between_members_as_percent_of_their_mean_size": 0.0}, "HSE06 against r²SCAN": {"on_each_member's_sign": {"agree": 2, "disagree": 0}, "on_each_pair's_order": {"agree": 1, "disagree": 0}, "mean_difference": 0.31, "mean_absolute_difference_as_percent_of_the_mean_size": 3.6, "mean_absolute_difference_in_changes_between_members_as_percent_of_their_mean_size": 0.0}, "HISS against r²SCAN": {"on_each_member's_sign": {"agree": 2, "disagree": 0}, "on_each_pair's_order": {"agree": 1, "disagree": 0}, "mean_difference": 0.24, "mean_absolute_difference_as_percent_of_the_mean_size": 2.8, "mean_absolute_difference_in_changes_between_members_as_percent_of_their_mean_size": 50.0}, "DD-PBE0 against r²SCAN": {"on_each_member's_sign": {"agree": 2, "disagree": 0}, "on_each_pair's_order": {"agree": 1, "disagree": 0}, "mean_difference": 0.69, "mean_absolute_difference_as_percent_of_the_mean_size": 8.1, "mean_absolute_difference_in_changes_between_members_as_percent_of_their_mean_size": 0.0}, "DD-RSH-CAM against r²SCAN": {"on_each_member's_sign": {"agree": 2, "disagree": 0}, "on_each_pair's_order": {"agree": 1, "disagree": 0}, "mean_difference": 0.68, "mean_absolute_difference_as_percent_of_the_mean_size": 8.0, "mean_absolute_difference_in_changes_between_members_as_percent_of_their_mean_size": 0.0}}}, {"quantity": "electron's effective mass, in m₀", "methods_and_checks": ["Plane-wave PAW calculations in the DFT code, on periodic amorphous cells of about 72 metal atoms, which a learned potential quenched and r²SCAN relaxed. The other methods are single points there, and the nuclei are at rest. Each value is from six to eight cells, which the methods share, so they can agree on a difference that is only the cells' scatter. Cells that began to crystallise were dropped, and r²SCAN aged the rest by keeping the lower forms that passing defects set off. Real films are sputtered or grown, and not quenched. The mass is the mean of three at the conduction band's minimum, with no carriers."], "members": [{"member": "In:Ga:Zn = 1:2:0, cooled at 10 K/ps", "note": "r²SCAN's standard error over 8 cells is 0.002.", "r²SCAN": 0.251, "TASK": 0.305, "HSE06": 0.27}, {"member": "In:Ga:Zn = 1:2:1, cooled at 10 K/ps", "note": "r²SCAN's standard error over 8 cells is 0.002.", "r²SCAN": 0.253, "TASK": 0.31, "HSE06": 0.276}], "agreement": {"margin": 0.004, "all methods": {"on_each_member's_sign": {"agree": 2, "disagree": 0}, "on_each_pair's_order": {"agree": 0, "disagree": 0, "too_close_to_tell": 1}}, "TASK against r²SCAN": {"on_each_member's_sign": {"agree": 2, "disagree": 0}, "on_each_pair's_order": {"agree": 0, "disagree": 0, "too_close_to_tell": 1}, "mean_difference": 0.0555, "mean_absolute_difference_as_percent_of_the_mean_size": 22.0, "mean_absolute_difference_in_changes_between_members_as_percent_of_their_mean_size": null}, "HSE06 against r²SCAN": {"on_each_member's_sign": {"agree": 2, "disagree": 0}, "on_each_pair's_order": {"agree": 0, "disagree": 0, "too_close_to_tell": 1}, "mean_difference": 0.021, "mean_absolute_difference_as_percent_of_the_mean_size": 8.3, "mean_absolute_difference_in_changes_between_members_as_percent_of_their_mean_size": null}}}, {"quantity": "optical permittivity ε∞", "methods_and_checks": ["Plane-wave PAW calculations in the DFT code, on periodic amorphous cells of about 72 metal atoms, which a learned potential quenched and r²SCAN relaxed. The other methods are single points there, and the nuclei are at rest. Each value is from six to eight cells, which the methods share, so they can agree on a difference that is only the cells' scatter. Cells that began to crystallise were dropped, and r²SCAN aged the rest by keeping the lower forms that passing defects set off. Real films are sputtered or grown, and not quenched. DD-PBE0's share of exact exchange is here 1.11 over r²SCAN's ε∞ of the cell."], "members": [{"member": "In:Ga:Zn = 1:2:0, cooled at 10 K/ps", "note": "r²SCAN's standard error over 8 cells is 0.02.", "r²SCAN": 3.85, "DD-PBE0": 3.52}, {"member": "In:Ga:Zn = 1:2:1, cooled at 10 K/ps", "note": "r²SCAN's standard error over 8 cells is 0.02.", "r²SCAN": 3.85, "DD-PBE0": 3.48}], "agreement": {"margin": 0.05, "DD-PBE0 against r²SCAN": {"on_each_member's_sign": {"agree": 2, "disagree": 0}, "on_each_pair's_order": {"agree": 0, "disagree": 0, "too_close_to_tell": 1}, "mean_difference": -0.35, "mean_absolute_difference_as_percent_of_the_mean_size": 9.1, "mean_absolute_difference_in_changes_between_members_as_percent_of_their_mean_size": null}}}, {"quantity": "ions' part of the static permittivity", "methods_and_checks": ["Plane-wave PAW calculations in the DFT code, on periodic amorphous cells of about 72 metal atoms, which a learned potential quenched and r²SCAN relaxed. The other methods are single points there, and the nuclei are at rest. Each value is from six to eight cells, which the methods share, so they can agree on a difference that is only the cells' scatter. Cells that began to crystallise were dropped, and r²SCAN aged the rest by keeping the lower forms that passing defects set off. Real films are sputtered or grown, and not quenched. The ions' part is harmonic and at fixed strain, and one soft mode can raise it greatly, so a film's is its cells' median."], "members": [{"member": "In:Ga:Zn = 1:2:0, cooled at 10 K/ps", "note": "r²SCAN's standard error over 8 cells is 0.8.", "r²SCAN": 9.2}, {"member": "In:Ga:Zn = 1:2:1, cooled at 10 K/ps", "note": "r²SCAN's standard error over 8 cells is 0.2.", "r²SCAN": 8.7}]}, {"quantity": "density, in g/cm³", "methods_and_checks": ["Plane-wave PAW calculations in the DFT code, on periodic amorphous cells of about 72 metal atoms, which a learned potential quenched and r²SCAN relaxed. The other methods are single points there, and the nuclei are at rest. Each value is from six to eight cells, which the methods share, so they can agree on a difference that is only the cells' scatter. Cells that began to crystallise were dropped, and r²SCAN aged the rest by keeping the lower forms that passing defects set off. Real films are sputtered or grown, and not quenched."], "members": [{"member": "In:Ga:Zn = 1:2:0, cooled at 10 K/ps", "note": "r²SCAN's standard error over 8 cells is 0.03.", "r²SCAN": 5.82}, {"member": "In:Ga:Zn = 1:2:1, cooled at 10 K/ps", "note": "r²SCAN's standard error over 8 cells is 0.04.", "r²SCAN": 5.66}]}, {"quantity": "mean In–O bond, in Å", "methods_and_checks": ["Plane-wave PAW calculations in the DFT code, on periodic amorphous cells of about 72 metal atoms, which a learned potential quenched and r²SCAN relaxed. The other methods are single points there, and the nuclei are at rest. Each value is from six to eight cells, which the methods share, so they can agree on a difference that is only the cells' scatter. Cells that began to crystallise were dropped, and r²SCAN aged the rest by keeping the lower forms that passing defects set off. Real films are sputtered or grown, and not quenched. A metal atom is bonded to each O within 2.65 Å for In, 2.4 for Ga and 2.5 for Zn."], "members": [{"member": "In:Ga:Zn = 1:2:0, cooled at 10 K/ps", "note": "r²SCAN's standard error over 8 cells is 0.002.", "r²SCAN": 2.176}, {"member": "In:Ga:Zn = 1:2:1, cooled at 10 K/ps", "note": "r²SCAN's standard error over 8 cells is 0.003.", "r²SCAN": 2.18}]}, {"quantity": "mean Ga–O bond, in Å", "methods_and_checks": ["Plane-wave PAW calculations in the DFT code, on periodic amorphous cells of about 72 metal atoms, which a learned potential quenched and r²SCAN relaxed. The other methods are single points there, and the nuclei are at rest. Each value is from six to eight cells, which the methods share, so they can agree on a difference that is only the cells' scatter. Cells that began to crystallise were dropped, and r²SCAN aged the rest by keeping the lower forms that passing defects set off. Real films are sputtered or grown, and not quenched. A metal atom is bonded to each O within 2.65 Å for In, 2.4 for Ga and 2.5 for Zn."], "members": [{"member": "In:Ga:Zn = 1:2:0, cooled at 10 K/ps", "note": "r²SCAN's standard error over 8 cells is 0.004.", "r²SCAN": 1.907}, {"member": "In:Ga:Zn = 1:2:1, cooled at 10 K/ps", "note": "r²SCAN's standard error over 8 cells is 0.005.", "r²SCAN": 1.894}]}, {"quantity": "mean number of bonds of In", "methods_and_checks": ["Plane-wave PAW calculations in the DFT code, on periodic amorphous cells of about 72 metal atoms, which a learned potential quenched and r²SCAN relaxed. The other methods are single points there, and the nuclei are at rest. Each value is from six to eight cells, which the methods share, so they can agree on a difference that is only the cells' scatter. Cells that began to crystallise were dropped, and r²SCAN aged the rest by keeping the lower forms that passing defects set off. Real films are sputtered or grown, and not quenched. A metal atom is bonded to each O within 2.65 Å for In, 2.4 for Ga and 2.5 for Zn."], "members": [{"member": "In:Ga:Zn = 1:2:0, cooled at 10 K/ps", "note": "r²SCAN's standard error over 8 cells is 0.05.", "r²SCAN": 5.5}, {"member": "In:Ga:Zn = 1:2:1, cooled at 10 K/ps", "note": "r²SCAN's standard error over 8 cells is 0.04.", "r²SCAN": 5.54}]}, {"quantity": "mean number of bonds of Ga", "methods_and_checks": ["Plane-wave PAW calculations in the DFT code, on periodic amorphous cells of about 72 metal atoms, which a learned potential quenched and r²SCAN relaxed. The other methods are single points there, and the nuclei are at rest. Each value is from six to eight cells, which the methods share, so they can agree on a difference that is only the cells' scatter. Cells that began to crystallise were dropped, and r²SCAN aged the rest by keeping the lower forms that passing defects set off. Real films are sputtered or grown, and not quenched. A metal atom is bonded to each O within 2.65 Å for In, 2.4 for Ga and 2.5 for Zn."], "members": [{"member": "In:Ga:Zn = 1:2:0, cooled at 10 K/ps", "note": "r²SCAN's standard error over 8 cells is 0.04.", "r²SCAN": 4.51}, {"member": "In:Ga:Zn = 1:2:1, cooled at 10 K/ps", "note": "r²SCAN's standard error over 8 cells is 0.05.", "r²SCAN": 4.38}]}, {"quantity": "mean number of bonds of O", "methods_and_checks": ["Plane-wave PAW calculations in the DFT code, on periodic amorphous cells of about 72 metal atoms, which a learned potential quenched and r²SCAN relaxed. The other methods are single points there, and the nuclei are at rest. Each value is from six to eight cells, which the methods share, so they can agree on a difference that is only the cells' scatter. Cells that began to crystallise were dropped, and r²SCAN aged the rest by keeping the lower forms that passing defects set off. Real films are sputtered or grown, and not quenched. A metal atom is bonded to each O within 2.65 Å for In, 2.4 for Ga and 2.5 for Zn."], "members": [{"member": "In:Ga:Zn = 1:2:0, cooled at 10 K/ps", "note": "r²SCAN's standard error over 8 cells is 0.02.", "r²SCAN": 3.23}, {"member": "In:Ga:Zn = 1:2:1, cooled at 10 K/ps", "note": "r²SCAN's standard error over 8 cells is 0.02.", "r²SCAN": 3.37}]}]}